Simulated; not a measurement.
{"formula": "Ta2Fe3Al", "space_group": "P6_3/mmc", "property": "Bader charges", "method": {"name": "r²SCAN, with Bader's analysis of the density", "program": "our DFT code", "known_error": "In our tests on over 100 crystals, our DFT code's and VASP's mean charges of an element differed by 0.01 e in the median, and by about 0.3 e at most, in perchlorates, where our DFT code's match a calculation with all the electrons."}, "notes": ["A Bader charge is not an oxidation state: in a salt it's usually smaller, and in an alloy it also counts how the atoms share the space.", "Our own script averages the atoms' charges, and gives any maximum of the density on a bond between two like atoms of a non-metal or metalloid to those atoms.", "Electrons between the atoms, as in an electride, count as an atom's unless the density has a maximum there.", "The values leave out spin–orbit coupling.", "The remaining notes are on the crystal's structure and ground state.", "r²SCAN can give a metal moments that are too large, or that the real one lacks, and can choose the wrong order."], "values": {"mean_charges_e": {"Ta": 0.73, "Fe": -0.96, "Al": 1.43}, "mean_basin_volumes_Å3": {"Ta": 15.7, "Fe": 14.5, "Al": 7.1}}, "structure": {"cell": {"a": 4.847, "c": 8.059}, "sites": [["Ta", "4f", "1/3", "2/3", 0.0639], ["Fe", "6h", 0.828, 0.656, 0.25], ["Al", "2a", 0, 0, 0]], "relaxed_in": "r²SCAN", "starting_structure": "a calculated one from the Alexandria database"}, "ground_state": {"method": "r²SCAN", "program": "our DFT code", "energy_above_hull_meV_per_atom": 0, "magnetic_order": "antiferromagnetic"}, "run_times": {"this_property": ["Our DFT code, r²SCAN single point with Bader charges (12 atoms, 600 k-points, spin-polarised): 44 s on 16 vCPUs (AMD EPYC)."]}}